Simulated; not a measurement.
{"formula": "KBO2", "space_group": "R-3c", "property": "relaxed structure and ground state", "method": {"name": "r²SCAN", "program": "dft", "in_general": "The crystal is relaxed with density functional theory in a plane-wave PAW code, using r²SCAN, a meta-GGA functional, with spin. DFT starts from a learned potential's guess (PET-MAD or PET-OMat) where that lies near the starting structure, and from the starting structure too where the guess goes far. A few collinear magnetic orders are tried wherever a moment survives, and the relaxation keeps the starting symmetry unless such an order lowers it. All this is at 0 K, for perfectly ordered crystals, without zero-point energy, spin–orbit coupling, a Hubbard U or long-range dispersion forces."}, "structure": {"cell": {"a": 12.755, "c": 7.241}, "sites": [["K", "18e", 0.4391, 0, 0.25], ["B", "18e", 0.1132, 0, 0.25], ["O", "18e", 0.2163, 0, 0.25], ["O", "18e", 0.8917, 0, 0.25]], "relaxed_in": "r²SCAN", "starting_structure": "a measured one from the Crystallography Open Database", "before_relaxation": {"space_group": "R-3c", "cell": {"a": 12.76, "c": 7.34}, "sites": [["K", "18e", 0.4387, 0, 0.25], ["B", "18e", 0.1111, 0, 0.25], ["O", "18e", 0.2157, 0, 0.25], ["O", "18e", 0.8916, 0, 0.25]]}}, "values": {"volume_Å3_per_atom": 14.17, "density_g_per_cm3": 2.4, "formation_energy_eV_per_atom": -2.467, "cohesive_energy_eV_per_atom": 5.65, "band_gap_eV": 4.8, "least_direct_gap_eV": 4.8, "magnetic_order": "none"}, "measured": ["Measured at an unlisted temperature: a = 12.760 Å and c = 7.340 Å (Schneider and Carpenter, Acta Crystallographica B 26, 1189, 1970; COD 2106433). The relaxed volume is 1.4% smaller. In the measured cell, the relaxed fractional coordinates put every atom within 0.03 Å of its measured place."], "notes_on_the_results": {"notes": ["Relaxed KBO₂: space group R-3c, 24 atoms in the primitive cell, 14.17 Å³ per atom, 2.40 g/cm³", "Neighbours: K has 7 O at 2.76 to 2.84 Å. B has 3 O (1 at 1.31 and 2 at 1.41 Å). O1 has 1 B at 1.31 Å and 5 K (2 at 2.79, 2 at 2.80 and 1 at 2.84 Å). O2 has 2 B at 1.41 Å (124° apart) and 2 K at 2.76 Å. The shortest K–B distance is 3.10 Å and K–K 3.36 Å.", "Formation energy: −2.467 eV per atom, from bcc K (space group Im-3m), α-rhombohedral B (space group R-3m) and O₂ molecules.", "Cohesive energy: 5.65 eV per atom, from free atoms. The elements' own are K 0.85, B 6.19, O 2.84.", "Magnetism: no moments survive from a start with parallel spins.", "Band gap (r²SCAN): 4.80 eV, direct, at Γ."]}, "run_times": {"this_calculation": ["r²SCAN single point, 2 runs (24 atoms): 15 s (28 k-points, spin-polarised) and 16 s (5×5×5 k-mesh) on 4 vCPUs (AMD EPYC).", "r²SCAN relaxation (24 atoms, 28 k-points, 5 steps): 17 s on 4 vCPUs (AMD EPYC).", "r²SCAN single point with band energies (24 atoms, 28 k-points, bands at 44 k-points): 8 s on 16 vCPUs (AMD EPYC).", "r²SCAN single point with band energies (24 atoms, 28 k-points, bands at 3 k-points): 9 s on 4 vCPUs (AMD EPYC).", "Together these used 5.9 vCPU-minutes."]}}